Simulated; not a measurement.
{"title": "Diffusion of Cd through IrO₂, as an interstitial", "series": ["Cd in conducting borides, oxides and phosphides, between the sites", "Guests in IrO₂, between the sites"], "method": "Plane-wave PAW DFT in our DFT code, in a neutral periodic cell of the ideal crystal, of fixed size, at 0 K, with no zero-point energy or spin–orbit coupling. The learned potential PET-MAD-S 1.6 proposed starting structures, and gives none of the values. r²SCAN relaxed them with quicker settings: a 2×2×2 k-mesh, a smearing of 0.2 eV, coarser grids, larger cores for a host's late metals, and plane waves that fade out around 390 eV. r²SCAN's energies are single points at those structures, on a 5×5×5 mesh (interpolated from a coarser one) with that cutoff at 570 eV and a search for lower electronic and magnetic states, and are extrapolated from a smearing of 0.1 eV to none. PBEsol, RPBE and optB86b-vdW gave single points on the coarse mesh, with spin only where r²SCAN has moments and with those structures stretched to each one's own lattice, and take r²SCAN's correction for the mesh. As a second code, VASP repeated r²SCAN's single points on the coarse mesh, at 600 eV and with its own PAW datasets, and takes the same correction. It's left out where its run seems to have lost the guest's moment, or didn't converge.", "search": "The potential found 10 forms and tried 30 paths between them. r²SCAN then made 15 relaxations, screened the saddles that could matter by single points, and made 13 climbing-image elastic bands, from bent starts. No saddle's vibrations were calculated. The search lets the guest push out a host atom that stays near, but adds no other defect to the ideal crystal. This is diffusion through the perfect lattice, while in a real film grain boundaries are often much faster.", "definitions": "The migration barrier is the highest saddle of the lowest path found on which the guest can travel without end, over the defect's lowest form. The highest saddle over the guest's own element is the solution energy plus the barrier. The guest comes from hexagonal close-packed Cd. A relaxation volume is by how much the defect would swell the crystal at a fixed shape (which the bulk modulus also assumes), and directions are on the conventional cell's three axes.", "known_errors": "Interstitials' barriers in compounds haven't been checked against measurements. In tests, a final mesh 1.6 times as dense moved 9 barriers by 0.01 eV on average (0.4% of their size, and 0.03 eV at most), and 21 vacancies' formation energies by 0.03 eV on average (1.4% of their size, and 0.13 eV at most). Cells of twice the size moved 14 barriers by 0.09 eV on average (3.0% of their size, and 0.39 eV at most), and 12 vacancies' formation energies by 0.07 eV on average (2.3% of their size, and 0.29 eV at most). VASP in our DFT code's place moved 7 barriers by 0.01 eV on average (0.3% of their size, and 0.02 eV at most), and 4 vacancies' formation energies by 0.01 eV on average (0.3% of their size, and 0.02 eV at most). The search can miss a lower path or form. Of 53 routes that a test searched again, twice as hard and with other potentials, 4 ended with a saddle or a resting form over 0.1 eV lower, and 2 with one that much higher, by up to 23% of the barrier. ", "doubts": ["Some of these results are doubtful; see the notes after them."], "host": {"name": "IrO₂", "structure": "rutile", "space_group": "P4_2/mnm (136)", "r²SCAN lattice constants, Å": [4.488, 4.488, 3.161], "r²SCAN bulk modulus, GPa": 305, "supercell": "144 sites, at least 12.69 Å from their images", "formation energy, eV per atom": {"r²SCAN": -0.95, "PBEsol": -0.88, "RPBE": -0.61, "optB86b-vdW": -0.95, "r²SCAN in VASP": -0.96}, "r²SCAN mean Bader charges, e": {"Ir": 1.86, "O": -0.93}, "r²SCAN chemical potentials, in eV from the pure elements'": {"Ir-rich": {"Ir": 0.0, "O": -1.43}, "O-rich": {"Ir": -2.86, "O": 0.0}}}, "values": {"migration barrier, eV": {"r²SCAN": 0.02, "PBEsol": 0.0, "RPBE": 0.0, "optB86b-vdW": 0.0, "r²SCAN in VASP": 0.02}, "solution energy, eV": {"r²SCAN": 4.56, "PBEsol": 4.98, "RPBE": 4.84, "optB86b-vdW": 4.74, "r²SCAN in VASP": 4.59}, "highest saddle over the guest's own element, eV": {"r²SCAN": 4.58, "PBEsol": 4.98, "RPBE": 4.84, "optB86b-vdW": 4.74, "r²SCAN in VASP": 4.61}, "directions": "That barrier is for travel along [0 0 1] or any equivalent.", "migration barrier in all three dimensions, eV": {"r²SCAN": 2.29, "PBEsol": 2.22, "RPBE": 1.94, "optB86b-vdW": 2.16, "r²SCAN in VASP": 2.28}, "agreement": "r²SCAN, PBEsol, RPBE and optB86b-vdW put the migration barrier from 0.00 to 0.02 eV."}, "rates": {"about": "Each is log₁₀ of a rate in s⁻¹, as ν exp(−E/kT) with that functional's energy. ν is 1.8 THz, the frequency in a sine-shaped well of the limiting hop's r²SCAN height, length and mass. That leaves out the entropy and the number of equivalent hops, which can add two or more decades, and an error of 0.1 eV is 0.75 decades at 400 °C. Where the barrier is under a few kT, this law doesn't hold.", "one interstitial's passages over the highest saddle": {"100 °C": {"r²SCAN": 11.9, "PBEsol": 12.3, "RPBE": 12.3, "optB86b-vdW": 12.3}, "400 °C": {"r²SCAN": 12.1, "PBEsol": 12.3, "RPBE": 12.3, "optB86b-vdW": 12.3}, "800 °C": {"r²SCAN": 12.1, "PBEsol": 12.3, "RPBE": 12.3, "optB86b-vdW": 12.3}}}, "the lowest form, in r²SCAN": {"form": "The guest lies off the sites, 1.63 Å from the nearest.", "guest's nearest atoms' distances, Å": {"O": [2.09, 2.09, 2.35, 2.35, 2.35, 2.35], "Ir": [2.48, 2.48]}, "guest's Bader charge, e": 1.22, "guest's Bader volume, Å³": 10.9, "guest's moment, μB": 0.0, "relaxation volume, Å³": 14.8, "atoms around the guest (x y z from it, Å)": "O 1.21 1.70 0.00; O -1.21 -1.70 0.00; O -1.48 0.91 -1.58; O 1.48 -0.91 -1.58; O -1.48 0.91 1.58; O 1.48 -0.91 1.58; Ir 2.48 0.00 0.00; Ir -2.48 0.00 0.00; Ir 0.03 2.32 -1.60; Ir -0.03 -2.32 -1.60; Ir 0.03 2.32 1.60; Ir -0.03 -2.32 1.60; O 0.82 -3.15 0.00; O -0.82 3.15 0.00"}, "the highest saddle, in r²SCAN": {"on a hop in which": "the guest moves 0.8 Å", "guest's nearest atoms' distances, Å": {"O": [2.14, 2.14, 2.14, 2.14], "Ir": [2.55, 2.55, 2.56, 2.56]}, "guest's Bader charge, e": 1.19, "guest's Bader volume, Å³": 11.3, "guest's moment, μB": 0.0, "relaxation volume, Å³": 15.1, "atoms around the guest (x y z from it, Å)": "O -1.10 -1.64 0.82; O 1.10 1.64 0.82; O 1.63 -1.10 -0.83; O -1.63 1.10 -0.83; Ir -2.42 0.02 0.81; Ir 2.42 -0.02 0.81; Ir 0.02 2.42 -0.82; Ir -0.02 -2.42 -0.82; O -1.40 0.87 2.35; O 1.41 -0.87 2.35; O -0.87 -1.40 -2.36; O 0.87 1.40 -2.36; Ir 0.01 2.29 2.38; Ir -0.01 -2.29 2.38; Ir -2.29 0.01 -2.39; Ir 2.29 -0.01 -2.39; O -0.83 3.19 0.79; O 0.83 -3.19 0.79; O -3.19 -0.83 -0.80; O 3.19 0.83 -0.80"}, "path": {"about": "Energies here are r²SCAN's with the quicker settings, over form A, which is the lowest with the final ones. These hops can be repeated without end, and each round advances the guest by 1.58 Å along [0 0 1] on average.", "forms": {"A": {"energy, eV": 0.0, "form": "The guest lies off the sites, 1.63 Å from the nearest."}, "B": {"energy, eV": 0.03, "form": "The guest lies off the sites, 1.81 Å from the nearest."}}, "hops": [{"from": "A", "to": "B", "in which": "the guest moves 0.8 Å", "top, eV": 0.03}, {"from": "B", "to": "A", "in which": "the guest moves 0.8 Å", "top, eV": 0.03}]}, "notes_on_the_results": {"doubts": ["In at least one method the saddle hardly lies above the resting form, or lies below it, so that method's barrier is too small to resolve at these structures."]}, "run_times": ["r²SCAN relaxation of the perfect supercell, in our DFT code (144 atoms): 59 s on 16 vCPUs (AMD EPYC).", "r²SCAN single points at the full cutoff, on the fine mesh with a search for lower electronic states, and on the coarse mesh, in our DFT code (144 atoms): 539 s on 32 vCPUs (AMD EPYC).", "single points in PBEsol, RPBE, optB86b-vdW, in our DFT code (144 atoms): 159 s on 8 vCPUs (AMD EPYC).", "relaxations of a reference crystal or molecule in each functional, in our DFT code, 8 runs (1 to 6 atoms): 8 to 46 s each on 8 vCPUs (AMD EPYC, AMD EPYC 9755).", "a search for forms and paths with the learned potential PET-MAD-S 1.6, which only proposes structures (145 atoms): 1,038 s on 8 vCPUs (Intel Xeon).", "a stretch of the search for the lowest path, which is many r²SCAN relaxations and elastic bands, in our DFT code (145 atoms): 490 s on one H100.", "r²SCAN single points at the full cutoff, on the fine mesh with a search for lower electronic states, and on the coarse mesh, in our DFT code, 4 runs (145 atoms): 48 to 62 s each on one H100.", "single points in PBEsol, RPBE, optB86b-vdW, in our DFT code (145 atoms): 30 s on one H100."]}